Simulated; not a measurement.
{"formula": "MoSe2", "space_group": "P6_3/mmc", "property": "a dopant's or impurity's charge states, levels and formation energy", "of": {"defect": "C on Se's site"}, "series": ["Guests on Se's site in MoSe2 (P6_3/mmc)", "C on Se's site in different crystals"], "results": {"r²SCAN+rVV10": {"method": {"name": "r²SCAN+rVV10 supercell at one k-point, searched from several starting structures in PBEsol, corrected for its size, and set against HSE06's band edges, with the energies of the states that are stable or nearly so from a larger supercell of 114 atoms at four k-points", "program": "VASP 6.6.1 for the supercells and the alignment of the band edges, and our DFT code for the host's permittivities, gap in HSE06 and competing phases, with our own scripts for the search, the relaxations and the size correction", "known_error": "As it's run here, against 16 measured levels of s and p elements on a site (12 in Si or Ge), this method was 0.09 eV off on average, or 7% of the gap (34% at worst), where guessing mid-gap is 31% off. That passed our mark. It gave no value for 2 more. The tests of the method as it's run here weren't blind: the calculation, and our rules for which values count, were refined after results on those cases had been seen, though nothing was fitted to them. Formation energies were checked only for 8 interstitial 3d metals in Si, and were 0.43 eV (16%) from measured ones on average, and mostly too low.", "formation_energies": "They are VASP's, all raised by 0.04 eV, which is our DFT code's difference from it on single points at a charge of 0, each with its own elements. That is because VASP's PAW files here are lighter."}, "values": {"host_band_gap_in_HSE06_eV": 1.39, "stable_charges": [0, -1], "further_charges_may_be_stable": true, "transition_levels": [{"charges": "0/-1", "above_valence_band_eV": 0.8, "below_conduction_band_eV": 0.6}], "formation_energy_with_fermi_level_at_valence_band_top_eV": {"0": 2.42, "-1": 3.21}, "formation_energy_with_fermi_level_in_mid_gap_eV": 2.42, "growth_for_these_energies": {"favours_the_defect": "most", "chemical_potentials_from_elements_at_0_K_eV": {"C": 0.0, "Se": -0.95}, "in_equilibrium_with": ["elemental C", "solid MoC from the Materials Project"]}, "unpaired_electrons": {"0": 0, "-1": 1}, "capture_of_a_carrier": {"check_of_the_relaxation_energy": {"method": "r²SCAN+rVV10 in VASP, on its own structures, corrected for each cell's size", "in_the_first_supercell_at_one_k_point_eV": 0.06, "in_114_atoms_with_four_k_points_eV": 0.07}, "charge_before": -1, "captures": "hole", "zero_phonon_line_eV": 0.8, "relaxation_energy_eV": 0.06, "mean_phonon_energy_meV": null, "huang_rhys_factor": null, "classical_barrier_to_nonradiative_capture_eV": null, "emission_peak_if_radiative_eV": 0.74, "emission_width_at_300_K_eV": 0.13}}, "bader_charges": {"method": "Bader's partition of r²SCAN+rVV10's density in our DFT code, on VASP's structures and spins, in units of e. They are usually much smaller than formal charges.", "by_the_cell's_charge": {"0": {"guest": -0.97, "atom_that_it_replaces": -0.53, "nearest_neighbours": [{"element": "Mo", "count": 3, "mean_charge": 1.19, "in_the_perfect_crystal": 1.07}]}, "−1": {"guest": -1.02, "atom_that_it_replaces": -0.53, "nearest_neighbours": [{"element": "Mo", "count": 3, "mean_charge": 1.19, "in_the_perfect_crystal": 1.07}]}}}, "second_code": {"method": "Our DFT code repeated the stable states in r²SCAN+rVV10 as single points on VASP's structures and spins, with its own PAW files and its own energies of the elements. It then searched each for a lower electronic state, with the spin free and the atoms held. The structures, the band edges, any change in a larger supercell and any hydrogen-like estimate are taken from the first calculation, so those aren't checked.", "levels_above_valence_band": {"(0/−1)": {"VASP_eV": 0.8, "dft_eV": 0.8, "difference_as_percent_of_the_gap": 0.6}}, "formation_energy_from_the_elements_in_mid_gap": {"VASP_eV": 3.32, "dft_eV": 3.36, "difference_as_percent": 1.2}, "search_by_charge": {"0": "It found no state more than 0.05 eV lower.", "−1": "It found no state more than 0.05 eV lower."}}}, "HSE06": {"method": {"name": "HSE06 supercell at one k-point, with the atoms relaxed from where r²SCAN+rVV10 left them after a search in PBEsol, and corrected for its size, with r²SCAN+rVV10's changes of energy in a larger supercell of 114 atoms at four k-points", "program": "Our DFT code, after the semilocal runs in VASP 6.6.1, with our own scripts for the search, the relaxations and the size correction", "known_error": "As it's run here, against 18 measured levels of s and p elements on a site (13 in Si or Ge), this method was 0.08 eV off on average, or 9% of the gap (36% at worst), and mostly too high, where guessing mid-gap is 32% off. That passed our mark. The tests of the method as it's run here weren't blind: the calculation, and our rules for which values count, were refined after results on those cases had been seen, though nothing was fitted to them."}, "values": {"host_band_gap_eV": 1.41, "stable_charges": [0, -1], "further_charges_may_be_stable": true, "transition_levels": [{"charges": "0/-1", "above_valence_band_eV": 0.76, "below_conduction_band_eV": 0.65}]}}, "DD-RSH-CAM": {"method": {"name": "DD-RSH-CAM supercell at one k-point, with the atoms relaxed from where r²SCAN+rVV10 left them after a search in PBEsol, and corrected for its size, with r²SCAN+rVV10's changes of energy in a larger supercell of 114 atoms at four k-points", "program": "Our DFT code, after the semilocal runs in VASP 6.6.1, with our own scripts for the search, the relaxations and the size correction", "known_error": "As it's run here, against 16 measured levels of s and p elements on a site (13 in Si or Ge), this method was 0.10 eV off on average, or 10% of the gap (42% at worst), and mostly too high, where guessing mid-gap is 31% off. That passed our mark. It gave no value for 2 more. The tests of the method as it's run here weren't blind: the calculation, and our rules for which values count, were refined after results on those cases had been seen, though nothing was fitted to them."}, "values": {"host_band_gap_eV": 1.38, "stable_charges": [0, -1], "further_charges_may_be_stable": true, "transition_levels": [{"charges": "0/-1", "above_valence_band_eV": 0.78, "below_conduction_band_eV": 0.6}]}}}, "formation_energy_from_the_elements_in_mid_gap": {"about": "The guest comes from its element at 0 K, and any atom that it replaces returns to its own, so no compound limits their chemical potentials. The Fermi level is in the middle of HSE06's gap, and each method has its own lowest charge there. The elements have r²SCAN's structures and magnetic orders in each method, but for weak moments and moves worth under 0.05 eV, and any change that r²SCAN found in a larger supercell is added in each. Unless it's noted otherwise, the r²SCAN and rev-vdW-DF2 values are VASP's, shifted by our DFT code's difference from it on single points in r²SCAN. The HSE06 value comes from the same code and supercells as its levels, with no dispersion forces. The rev-vdW-DF2 value comes from single points in VASP on r²SCAN's structures and spins, at each charge within 0.5 eV of the lowest in r²SCAN. HSE06's and rev-vdW-DF2's formation energies haven't been checked against measurements.", "r²SCAN+rVV10": {"program": "VASP, shifted towards our DFT code", "charge": 0, "energy_eV": 3.36}, "HSE06": {"program": "our DFT code", "charge": 0, "energy_eV": 3.44, "by_charge_with_fermi_level_at_valence_band_top_eV": {"0": 3.44, "−1": 4.21}}, "rev-vdW-DF2": {"program": "VASP, shifted towards our DFT code", "charge": 0, "energy_eV": 3.24}, "agreement": {"on_the_sign": "they agree", "spread_eV": 0.2, "spread_as_percent_of_the_mean_size": 6}}, "explaining_quantities": {"about": "These are for the first supercell, and the charges that came out stable, except those whose energy is only an estimate. Each functional relaxes from the last one's structure, and stops once it's predicted to gain under 8 meV more (16 in r²SCAN, after its first step), so distances may be a few hundredths of an Å off its own minimum, or still the last one's. One k-point can split bonds that should be equal, by as much as 6% for a soft centre in a narrow gap, and so a splitting of that size doesn't show a real distortion. A guest's move off its site may be false too. Orbitals are Kohn–Sham ones at the supercell's one k-point, which misses the band edges, and count from that functional's own valence-band top with no correction for the cell's charge, so they aren't transition levels. The nearest atoms needn't all be bonded.", "host_band_edges_on_r²SCAN+rVV10's_structure_with_the_mean_potentials_aligned": {"r²SCAN+rVV10": {"valence_band_top_eV": 0.0, "conduction_band_bottom_eV": 0.98}, "HSE06": {"valence_band_top_eV": -0.24, "conduction_band_bottom_eV": 1.15}}, "host_static_permittivity_in_r²SCAN_principal_values": [6.8, 16.4, 16.4], "r²SCAN+rVV10": {"moments_and_shares": "within VASP's atomic spheres", "nearest_atoms_of_the_replaced_atom_Å": {"Mo": [2.52, 2.53, 2.53]}, "by_charge": {"0": {"no_atom_moved_in_this_functional": true, "nearest_atoms_Å": {"Mo": [2.0, 2.03, 2.03]}, "guest_off_its_site_Å": 0.86, "largest_move_of_a_host_atom_Å": 0.15, "the_cell's_moment_μB": 0, "highest_filled_orbital": {"eV": -0.3, "percent_on_the_guest": 2}, "lowest_empty_orbital": {"eV": 0.65, "percent_on_the_guest": 14}}, "-1": {"no_atom_moved_in_this_functional": true, "nearest_atoms_Å": {"Mo": [2.01, 2.03, 2.03]}, "guest_off_its_site_Å": 0.74, "largest_move_of_a_host_atom_Å": 0.17, "the_cell's_moment_μB": 1, "moment_on_the_guest_μB": 0.2, "highest_filled_orbital": {"eV": 0.58, "percent_on_the_guest": 12}, "lowest_empty_orbital": {"eV": 1.05, "percent_on_the_guest": 9}}}}, "HSE06": {"moments_and_shares": "Hirshfeld's and Voronoi's, in our DFT code", "nearest_atoms_of_the_replaced_atom_Å": {"Mo": [2.51, 2.51, 2.52]}, "by_charge": {"0": {"no_atom_moved_in_this_functional": true, "nearest_atoms_Å": {"Mo": [1.99, 2.02, 2.02]}, "guest_off_its_site_Å": 0.86, "largest_move_of_a_host_atom_Å": 0.15, "the_cell's_moment_μB": 0, "highest_filled_orbital": {"eV": -0.33, "percent_on_the_guest": 2}, "lowest_empty_orbital": {"eV": 1.06, "percent_on_the_guest": 19}}, "-1": {"no_atom_moved_in_this_functional": true, "nearest_atoms_Å": {"Mo": [2.0, 2.02, 2.02]}, "guest_off_its_site_Å": 0.74, "largest_move_of_a_host_atom_Å": 0.17, "the_cell's_moment_μB": 1, "moment_on_the_guest_μB": 0.31, "highest_filled_orbital": {"eV": 0.61, "percent_on_the_guest": 17}, "lowest_empty_orbital": {"eV": 1.51, "percent_on_the_guest": 14}}}}, "DD-RSH-CAM": {"moments_and_shares": "Hirshfeld's and Voronoi's, in our DFT code", "nearest_atoms_of_the_replaced_atom_Å": {"Mo": [2.51, 2.52, 2.52]}, "by_charge": {"0": {"no_atom_moved_in_this_functional": true, "nearest_atoms_Å": {"Mo": [1.99, 2.02, 2.02]}, "guest_off_its_site_Å": 0.86, "largest_move_of_a_host_atom_Å": 0.15, "the_cell's_moment_μB": 0, "highest_filled_orbital": {"eV": -0.31, "percent_on_the_guest": 3}, "lowest_empty_orbital": {"eV": 1.08, "percent_on_the_guest": 19}}, "-1": {"no_atom_moved_in_this_functional": true, "nearest_atoms_Å": {"Mo": [2.0, 2.02, 2.02]}, "guest_off_its_site_Å": 0.74, "largest_move_of_a_host_atom_Å": 0.17, "the_cell's_moment_μB": 1, "moment_on_the_guest_μB": 0.3, "highest_filled_orbital": {"eV": 0.59, "percent_on_the_guest": 16}, "lowest_empty_orbital": {"eV": 1.51, "percent_on_the_guest": 14}}}}}, "structure": {"host": {"relaxed_in": "r²SCAN+rVV10", "relaxed_by": "our DFT code", "cell": {"a": 3.305, "c": 13.093}, "sites": [["Mo", "2c", "1/3", "2/3", 0.25], ["Se", "4f", "1/3", "2/3", 0.6234]], "starting_structure": "a calculated one from the Materials Project"}, "defect_in_r²SCAN+rVV10": {"supercell_vectors_Å": [[9.916, 0.0, 0.0], [4.958, 8.588, 0.0], [0.0, 0.0, 13.093]], "the_16_nearest_atoms_from_the_guest_by_charge_Å": {"0": [["Mo", -1.58, -0.91, 0.81], ["Mo", 1.61, -0.92, 0.82], ["Mo", 0.01, 1.86, 0.83], ["Se", 0.01, 0.0, 2.6], ["Se", -1.62, -2.82, -0.87], ["Se", -3.26, 0.01, -0.87], ["Se", 1.63, -2.82, -0.87], ["Se", 3.26, 0.0, -0.86], ["Se", 1.63, 2.83, -0.86], ["Se", -1.63, 2.83, -0.87], ["Mo", 0.01, -3.82, 0.77], ["Mo", -3.3, 1.92, 0.77], ["Mo", 3.32, 1.92, 0.77], ["Se", -1.64, -2.87, 2.43], ["Se", -3.31, 0.01, 2.44], ["Se", 1.66, -2.87, 2.44]], "-1": [["Mo", -1.55, -0.89, 0.92], ["Mo", 0.01, 1.8, 0.93], ["Mo", 1.57, -0.89, 0.93], ["Se", 0.0, 0.0, 2.74], ["Se", -1.62, -2.82, -0.75], ["Se", -1.62, 2.82, -0.75], ["Se", -3.25, 0.0, -0.76], ["Se", 1.64, -2.81, -0.75], ["Se", 1.62, 2.83, -0.75], ["Se", 3.26, 0.0, -0.75], ["Mo", -3.3, 1.92, 0.88], ["Mo", 0.01, -3.82, 0.89], ["Mo", 3.32, 1.92, 0.88], ["Se", -1.64, -2.86, 2.54], ["Se", -1.65, 2.86, 2.54], ["Se", -3.3, 0.01, 2.54]]}}}, "notes": {"on all the methods": ["Charges from 0 to −2 were calculated, in a supercell of 54 atoms whose images lie 9.9 Å apart. There, at one mean-value k-point, away from Γ, VASP relaxed 17 defect structures with PBEsol, and then, with r²SCAN+rVV10, the best at each charge that the defect held. A relaxation stops, often at its first step in the second functional, once it is predicted to gain under 4 meV more in the first or 8 meV in the second (16 after its first step), and that gain is counted. One that runs out of steps may have up to 50 meV left. The size correction (after Kumagai and Oba) uses a static permittivity of 6.8 to 16.4 by axis. That correction takes the crystal as uniform, and served for the search's comparisons of sites, structures and spins in PBEsol and r²SCAN+rVV10, and for relaxation energies. For the formation energies and levels it was then replaced, in each functional and supercell, by a like correction for a Gaussian charge in a stack of dielectric slabs, one for each layer, with 0.6 Å of vacuum between them and the same overall permittivities. That includes a dipole across the nearest gap between layers, whose size was matched to the far atoms' potentials. None of the tests against measurements used the slabs. Of the structures in PBEsol, 8 began from random distortions, at charges of 0 and −1. Where PBEsol left other forms near the best there, the lowest few were relaxed in r²SCAN+rVV10 too. That stage found no clearly lower state that is counted.", "Each layer's mean position in its plane was held, since in a supercell one defect can make whole layers slide, as it couldn't in a large crystal. No run was made at a positive charge, since the search stops where PBEsol shows no level of the defect's own for more holes, so such a state isn't ruled out.", "Only the nearest neighbours are listed, so longer bonds may be left out.", "Every value leaves out spin–orbit coupling, which in r²SCAN+rVV10 hardly changes the host's gap.", "The host was relaxed with its symmetry kept. On a coarser k-mesh that both codes took, VASP's gap with the supercell's PAW files differs from our DFT code's in HSE06 by −0.001 eV (−0.1%), and in DD-RSH-CAM by +0.014 eV (+1.0%).", "DD-RSH-CAM's share of exact exchange comes from the electronic permittivity in r²SCAN, and wasn't made self-consistent. Fitted to the screening in the random-phase approximation on r²SCAN's bands, its inverse range is 1.35 Å⁻¹.", "The search can still miss a lower structure. In 91 settled defects of a random sample, twelve further random starting structures at each charge that they held lowered the least energy at some Fermi level by over 0.1 eV in 11, in r²SCAN's first supercell. The median of those falls was 0.4 eV (17% of the gap), and the largest 1.9 eV. Counting unstable charges too, 27 of 424 states fell by over 0.1 eV. This record's values include no such further random structures.", "To scale any error here, 0.1 eV is 7.2% of this crystal's gap in HSE06. The tests and other runs of ours that the methods' notes cite mostly used earlier builds of the programs."], "on r²SCAN+rVV10": ["Aligned by the mean electrostatic potential, HSE06's valence-band top lies 0.24 eV below r²SCAN+rVV10's, and its conduction-band bottom 0.18 eV above r²SCAN+rVV10's, whose gap is 0.98 eV with the supercell's settings. Unless it is said below, a deep level stays put while those edges move, so its depth changes by that edge's shift.", "With r²SCAN+rVV10, VASP also relaxed the states that are stable or nearly so in a larger supercell, of 114 atoms whose images lie 14.4 Å apart, and corrected them likewise. That changed their energies by +0.02 eV at 0 and 0.00 eV at −1. In that cell they and the perfect crystal were last relaxed with four k-points in place of one, which by itself changed their energies by up to 0.01 eV. The results include those changes, while the structures and the relaxation that follows a capture are the first cell's. Any other charge takes the change of the nearest one that was repeated. Counting from the valence-band top, the first cell alone gave (0/−1) at 0.82 eV.", "At a charge of −1, with one unpaired electron and 58% of the atoms' spin on two Mo and one C, it has 3 Mo at 2.02 Å, where Se had 3 Mo at 2.53 Å, and lies 0.7 Å off the site. At a charge of 0, it has 3 Mo at 2.00 to 2.03 Å, where Se had 3 Mo at 2.53 Å, and lies 0.9 Å off the site.", "At a charge of −1 the defect can capture a hole from the valence-band top, which frees 0.80 eV. The atoms then move, by 1.1 amu^½ Å in mass-weighted distance, and give 0.06 eV to phonons, so the emission peaks at 0.74 eV. They relax too little within the cell for the phonons' energy to be told from noise, but by a classical estimate the band is 0.13 eV wide at half its height at 300 K. As it came, that energy is 40 meV, for a Huang–Rhys factor of 1.4, which is only for information. The two states' parabolas cross 2.5 eV up, which is the classical barrier to capture without light. Any error in HSE06's gap passes into these energies. With so little relaxation the barrier can't be told from noise either. In our tests of an earlier version of this method in GaN, emission peaks were 0.15 to 0.9 eV too low, or 4 to 26% of its gap.", "The chemical potentials rest on energies at 0 K in r²SCAN+rVV10, by our DFT code, of the elements, the host and any competing phases, each relaxed within its symmetry and searched for lower magnetic states in small cells. Those phases were picked from lists of known and predicted crystals by earlier calculations and learned potentials' estimates, so one may have been missed. Unmeasured cells that seem to be only the host with a little of the guest weren't counted."], "on HSE06": ["Our DFT code then relaxed the perfect cell and two of the defect's structures in HSE06, on the same lattice but without dispersion forces. The perfect cell's atoms moved by up to 0.02 Å, which gained 0.16 eV, and the defect's structures were given the same moves beforehand. The valence-band top and the gap of 1.41 eV are HSE06's by our DFT code for the crystal's own cell, whose atoms were relaxed likewise, but on a k-mesh and with its symmetry kept. That widened the gap by 0.02 eV.", "At each structure's end our DFT code searched for a lower electronic state, with the net spin free. The atoms were held in that search, so it can miss a state that is lower only once they have moved. For the states that count it found none more than 0.03 eV lower.", "With r²SCAN+rVV10, VASP also relaxed the states that are stable or nearly so in a larger supercell, of 114 atoms whose images lie 14.4 Å apart, and corrected them likewise. That changed their energies by +0.02 eV at 0 and 0.00 eV at −1. In that cell they and the perfect crystal were last relaxed with four k-points in place of one, which by itself changed their energies by up to 0.01 eV. HSE06 wasn't run in that cell, and its energies at those charges are given the same changes. Any other charge takes the change of the nearest one that was repeated.", "As the Fermi level rises through the gap, the defect's charge goes from 0 to −1. (0/−1) lies 0.76 eV above the valence-band top and 0.65 eV below the conduction-band bottom. No positive state was found to be stable in the gap.", "Counting from the valence-band top, the study from r²SCAN+rVV10's energies, in HSE06's gap of 1.39 eV on r²SCAN's structure, has (0/−1) at 0.80 eV.", "At a charge of −1, with one unpaired electron and 56% of the atoms' spin on one C and two Mo, it has 3 Mo at 2.01 Å, where Se had 3 Mo at 2.51 Å, and lies 0.7 Å off the site. At a charge of 0, it has 3 Mo at 1.99 to 2.02 Å, where Se had 3 Mo at 2.51 Å, and lies 0.9 Å off the site.", "The defect's own relaxation in HSE06 gained 0.00 eV at 0 and 0.00 eV at −1.", "At a charge of −1 the defect can capture a hole from the valence-band top, which frees 0.76 eV. The atoms then move, by 1.1 amu^½ Å in mass-weighted distance, and give 0.07 eV to phonons, so the emission peaks at 0.69 eV. They relax too little within the cell for the phonons' energy to be told from noise, but by a classical estimate the band is 0.14 eV wide at half its height at 300 K. As it came, that energy is 38 meV, for a Huang–Rhys factor of 1.9, which is only for information. The two states' parabolas cross 1.7 eV up, which is the classical barrier to capture without light. Any error in HSE06's gap passes into these energies. With so little relaxation the barrier can't be told from noise either. This hybrid's light, as it's calculated here, wasn't checked against measurement."], "on DD-RSH-CAM": ["Our DFT code then relaxed the perfect cell and two of the defect's structures in DD-RSH-CAM, on the same lattice but without dispersion forces. The perfect cell's atoms moved by up to 0.02 Å, which gained 0.14 eV, and the defect's structures were given the same moves beforehand. The valence-band top and the gap of 1.38 eV are DD-RSH-CAM's by our DFT code for the crystal's own cell, whose atoms were relaxed likewise, but on a k-mesh and with its symmetry kept. That widened the gap by 0.02 eV. DD-RSH-CAM's share of exact exchange falls from 100% at short range to 8% at long range, which is the inverse of the crystal's electronic permittivity, and is half way between at 0.4 Å. Where a band edge is made of d levels whose shell isn't full, DD-RSH-CAM's gap can be far too wide: by 1 to 3 eV in the monoxides from MnO to NiO (Liu et al., 2020, J. Phys.: Condens. Matter 32, 015502). In our tests it is 0.7 eV too wide in TiO₂, whose shell is empty, and in LiCoO₂, whose cobalt has no moment, it is 6.5 eV where HSE06 gives 4.2.", "At each structure's end our DFT code searched for a lower electronic state, with the net spin free. The atoms were held in that search, so it can miss a state that is lower only once they have moved. For the states that count it found none more than 0.03 eV lower.", "With r²SCAN+rVV10, VASP also relaxed the states that are stable or nearly so in a larger supercell, of 114 atoms whose images lie 14.4 Å apart, and corrected them likewise. That changed their energies by +0.02 eV at 0 and 0.00 eV at −1. In that cell they and the perfect crystal were last relaxed with four k-points in place of one, which by itself changed their energies by up to 0.01 eV. DD-RSH-CAM wasn't run in that cell, and its energies at those charges are given the same changes. Any other charge takes the change of the nearest one that was repeated.", "As the Fermi level rises through the gap, the defect's charge goes from 0 to −1. (0/−1) lies 0.78 eV above the valence-band top and 0.60 eV below the conduction-band bottom. No positive state was found to be stable in the gap.", "Counting from the valence-band top, the study from r²SCAN+rVV10's energies, in HSE06's gap of 1.4 eV, has (0/−1) at 0.80 eV. That puts (0/−1) 0.60 eV below HSE06's conduction-band bottom.", "At a charge of −1, with one unpaired electron and 57% of the atoms' spin on two Mo and one C, it has 3 Mo at 2.01 Å, where Se had 3 Mo at 2.51 Å, and lies 0.7 Å off the site. At a charge of 0, it has 3 Mo at 1.99 to 2.02 Å, where Se had 3 Mo at 2.51 Å, and lies 0.9 Å off the site.", "The defect's own relaxation in DD-RSH-CAM gained 0.00 eV at 0 and 0.00 eV at −1.", "At a charge of −1 the defect can capture a hole from the valence-band top, which frees 0.78 eV. The atoms then move, by 1.1 amu^½ Å in mass-weighted distance, and give 0.08 eV to phonons, so the emission peaks at 0.70 eV. They relax too little within the cell for the phonons' energy to be told from noise, but by a classical estimate the band is 0.15 eV wide at half its height at 300 K. As it came, that energy is 39 meV, for a Huang–Rhys factor of 2.0, which is only for information. The two states' parabolas cross 1.6 eV up, which is the classical barrier to capture without light. Any error in DD-RSH-CAM's gap passes into these energies. With so little relaxation the barrier can't be told from noise either. This hybrid's light, as it's calculated here, wasn't checked against measurement."]}, "run_times": ["HSE06 single point, with a search for lower states, in our DFT code, 2 runs (54 atoms): 191 to 728 s each on 8 vCPUs (AMD EPYC, Intel Xeon).", "HSE06 relaxation, with a search for lower states, in our DFT code, 3 runs (54 atoms): 312 to 1,090 s each on 8 vCPUs (AMD EPYC).", "HSE06 band edges of the host in our DFT code, 2 runs (6 atoms): 14 to 16 s each on 16 vCPUs (AMD EPYC, Intel Xeon).", "HSE06 relaxation of the host's own cell in our DFT code (6 atoms): 10 s on 8 vCPUs (AMD EPYC).", "DD-RSH-CAM single point, with a search for lower states, in our DFT code, 2 runs (54 atoms): 328 to 1,452 s each on 8 vCPUs (Intel Xeon).", "DD-RSH-CAM relaxation, with a search for lower states, in our DFT code, 3 runs (54 atoms): 513 to 2,313 s each on 8 vCPUs (AMD EPYC, Intel Xeon).", "DD-RSH-CAM band edges of the host in our DFT code, 2 runs (6 atoms): 22 to 23 s each on 16 vCPUs (AMD EPYC, Intel Xeon).", "DD-RSH-CAM relaxation of the host's own cell in our DFT code (6 atoms): 13 s on 8 vCPUs (AMD EPYC).", "HSE06 single point of a reference in our DFT code, 2 runs (3 to 4 atoms): 16 to 19 s each on 8 vCPUs (AMD EPYC).", "r²SCAN+rVV10 single point, with a search for lower states, in our DFT code, 3 runs (54 atoms): 142 to 157 s each on 8 vCPUs (AMD EPYC, Intel Xeon).", "r²SCAN+rVV10 single point of a reference in our DFT code, 2 runs (3 to 4 atoms): 3 to 10 s each on 8 vCPUs (AMD EPYC, Intel Xeon)."]}